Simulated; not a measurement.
{"formula": "BaPbGa4O8", "space_group": "Imm2", "property": "Bader charges", "method": {"name": "r²SCAN, with Bader's analysis of the density", "program": "our DFT code", "known_error": "In our tests on over 100 crystals, our DFT code's and VASP's mean charges of an element differed by 0.01 e in the median, and by about 0.3 e at most, in perchlorates, where our DFT code's match a calculation with all the electrons."}, "notes": ["A Bader charge is not an oxidation state: in a salt it's usually smaller, and in an alloy it also counts how the atoms share the space.", "Our own script averages the atoms' charges, and gives any maximum of the density on a bond between two like atoms of a non-metal or metalloid to those atoms.", "The values leave out spin–orbit coupling.", "The remaining notes are on the crystal's structure and ground state.", "The gap in r²SCAN is typically 20 to 30% too narrow, by our tests.", "With spin–orbit coupling a gap in r²SCAN is usually too narrow, so it needn't be nearer the real one than the gap without."], "structure": {"cell": {"a": 8.497, "b": 9.425, "c": 5.189}, "sites": [["Ba", "2a", 0, 0, 0], ["Pb", "2b", 0, 0.5, 0.4359], ["Ga", "8e", 0.2069, 0.3359, 0.9584], ["O", "4c", 0.1969, 0, 0.5716], ["O", "4d", 0, 0.3347, 0.0667], ["O", "8e", 0.2217, 0.3296, 0.6047]], "relaxed_in": "r²SCAN", "starting_structure": "a calculated one, made by putting other elements into a structure from the Materials Project or the Crystallography Open Database and relaxing it with the learned potential PET-OMat"}, "values": {"mean_charges_e": {"Ba": 1.67, "Pb": 1.45, "Ga": 1.91, "O": -1.34}, "mean_basin_volumes_Å3": {"Ba": 25.9, "Pb": 20.8, "Ga": 8.9, "O": 15.7}}, "ground_state": {"method": "r²SCAN", "program": "our DFT code", "energy_above_hull_meV_per_atom": 20, "magnetic_order": "none"}, "run_times": {"this_property": ["Our DFT code, r²SCAN single point with Bader charges (14 atoms, 180 k-points): 50 s on 4 vCPUs (Intel Xeon)."]}}